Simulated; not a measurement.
{"property": "hyperfine couplings of a paramagnetic defect, as ESR and ENDOR would see them", "host": "wurtzite ZnO", "formula": "ZnO", "defect": "C on a site of O", "symbol": "C_O", "charge": 1, "spin_S": "3/2", "method": "Every coupling is calculated by DFT, and not measured, in the plane-wave PAW program VASP 6.6.1 (a patched build), with the tensors as in Szász, Hornos, Marsman and Gali (Phys. Rev. B 88, 075202). Each is under its method's name: the screened hybrid HSE06; DD-PBE0, an unscreened hybrid with a share of 1/ε∞ = 0.229 of exact exchange (with ε∞ from r²SCAN in our DFT code); the meta-GGA r²SCAN; or the GGA PBEsol. With less exact exchange a trapped carrier tends to spread further. The cell has 140 sites, on r²SCAN's lattice from our DFT code, with the Γ point alone, a cutoff of 400 eV and the PAW files C, O and Zn_GW. The starting structure and the spin came from an earlier search over sites, shapes and spins, in r²SCAN and HSE06 in our DFT code. HSE06 relaxed it at that spin, aiming at forces under 0.05 eV/Å. Each method was then made self-consistent at that one structure and spin, from HSE06's orbitals. To show the one k-point's error, which is probably smaller in the hybrids, PBEsol was also run on a 2×2×2 Monkhorst–Pack mesh. The contact term includes VASP's perturbative term for the core's polarisation at C and O, which VASP finds with a GGA's potential in every method. It leaves out the frozen core's polarisation at Zn. No zero-field splitting is given, since this method can't give one for spins on heavier atoms or on separate anions. The calculation is scalar-relativistic, with no spin–orbit coupling, and so has no g shift and no orbital term. It has no vibrations either. Nuclear spins, moments and abundances are from EasySpin's table, after Stone (IAEA INDC(NDS)-0658 and 0650). For Zn the quadrupole moment is from Stone's later table (INDC(NDS)-0833).", "lab_check": "For nuclei other than transition-metal guests' own, the method passed its check against 73 measured couplings of 45 centres: HSE06's median error in a coupling's size was 7%, with 65 within 30%. DD-PBE0's was 7%, r²SCAN's 10% and PBEsol's 19%. HSE06's median error in 16 measured quadrupole couplings' sizes was 8%, and 58 of 71 centres had the point group of their source's model. Signs weren't checked, and many of the measured values were read from abstracts or from others' tables. Another 8 measured centres have no finished calculation.", "known_error": "In tests in HSE06 on a few centres, the largest coupling of the atom with the most spin changed by up to 7% in a cell twice as large (5 centres, in SiC, AlN, Si₃N₄ and HfO₂), by up to 3% with a higher cutoff and finer grids (9 centres), and by under 1% when relaxed further (10). In the first two of those tests, weaker couplings changed by up to 11% and 6%. All of those were at the Γ point. For five more centres in smaller cells of InGaZnO₄, In₂O₃ and ZnO, three of them at a mean-value point, the higher cutoff and finer grids changed none by over 4%. In narrower gaps the spin reaches further, and the errors are larger: for Se⁺ in Si, in PBEsol, 512 sites on a mesh changed the nearest Si's coupling by about 20%, and a weaker one by over a factor of two. Each PAW file was tested on a few small radicals or free ions, against all-electron X2C in PySCF in the same functional, with the coupling's operator by our own code. Each isotope below has VASP's error in a for the worst test with s-like spin, and for the worst with pure p or d spin, whose a comes from polarisation alone, where there was such a test. Those errors are percentages of the all-electron HSE06 value, and a positive one lies on the side away from zero. With p or d spin, much of r²SCAN's and PBEsol's difference from HSE06 in a is this error in the core's treatment, so b and the atoms' spins compare the functionals more fairly. The field gradients weren't tested in that way. Quadrupole couplings of B, Zn, Ga, Ge and In may be somewhat off. Searching 47 defects again, with three times the random moves, found a state that was over 0.1 eV lower at 5 of their 154 stable charges (3%), all in oxides.", "definitions": "Couplings are for H = S·A·I, with the state's whole spin S, and include the sign of the isotope's magnetic moment. The isotropic part a is the contact term. The axial part b is half of the dipolar principal value of largest size, so an axial tensor has a + 2b along its axis and a − b across it. At g = 2, 28.0 MHz splits a line by 1 mT. Vzz is the electric field gradient's principal value of largest size, and η is |Vxx − Vyy|/|Vzz|. In the methods other than HSE06, b and Vzz are from the principal values whose axes lie nearest to HSE06's. An atom's spin is the net spin, in electrons, of all the space that is nearer to it than to any other atom, so a vacancy's is shared among its neighbours. The parts by angular momentum are those within its PAW sphere, which misses much of a diffuse orbital and can take in some of a neighbour's. Places are in Å from the defect's middle. They and the axes are in the Cartesian frame of the primitive cell below. A small v is a vacancy.", "notes": ["In the search this charge was never the lowest, at any Fermi level in the gap, so it would be seen only out of equilibrium, as after light or irradiation."], "structure_in_HSE06": {"in_words": "One C lies on a 4-fold site of O, with 4 Zn at 2.14 to 2.17 Å.", "atoms_as_element_x_y_z_spin": ["C 0.00 0.00 0.00 2.01", "Zn -1.76 -1.02 0.68 0.11", "Zn 0.00 2.03 0.69 0.11", "Zn 1.76 -1.02 0.68 0.11", "Zn 0.00 0.00 -2.17 0.10"]}, "spin_on_all_atoms_by_element": {"HSE06": {"C": 2.01, "O": 0.55, "Zn": 0.45}, "DD-PBE0": {"C": 2.0, "O": 0.56, "Zn": 0.45}, "r²SCAN": {"C": 1.88, "O": 0.64, "Zn": 0.48}, "PBEsol": {"C": 1.71, "O": 0.73, "Zn": 0.56}, "PBEsol on the mesh": {"C": 1.71, "O": 0.71, "Zn": 0.57}}, "isotopes": {"¹³C": {"I": "1/2", "γ/2π_MHz/T": 10.708, "natural_abundance_percent": 1.07, "tests_on_radicals": {"with s-like spin": {"all_electron_a_in_HSE06_MHz": 288, "VASP's_error_percent": {"HSE06": 1, "r²SCAN": 9, "PBEsol": 5}}, "with pure p spin": {"all_electron_a_in_HSE06_MHz": 83.2, "VASP's_error_percent": {"HSE06": 5, "r²SCAN": 40, "PBEsol": 19}}, "VASP's_error_in_b_in_HSE06_percent": 3}}, "¹⁷O": {"I": "5/2", "γ/2π_MHz/T": -5.774, "Q_barn": -0.0256, "natural_abundance_percent": 0.038, "tests_on_radicals": {"with s-like spin": {"all_electron_a_in_HSE06_MHz": -275, "VASP's_error_percent": {"HSE06": 3, "r²SCAN": 15, "PBEsol": 6}}, "with pure p spin": {"all_electron_a_in_HSE06_MHz": -58.8, "VASP's_error_percent": {"HSE06": 5, "r²SCAN": 69, "PBEsol": 19}}, "VASP's_error_in_b_in_HSE06_percent": 2}}, "⁶⁷Zn": {"I": "5/2", "γ/2π_MHz/T": 2.669, "Q_barn": 0.122, "natural_abundance_percent": 4.1, "tests_on_radicals": {"with s-like spin": {"all_electron_a_in_HSE06_MHz": 577, "VASP's_error_percent": {"HSE06": -2, "r²SCAN": -1, "PBEsol": 0}}, "VASP's_error_in_b_in_HSE06_percent": 3}}}, "about_the_shells": "No symmetry was imposed on the runs. The approximate point group has those of the crystal's operations that keep the nearby atoms within 0.07 Å (0.2 Å in a flexible network, if its bonds match), and the main spins and their couplings within 15%, in HSE06 or on a mesh if one was run. Spins and tensors are averaged over it, since the supercell and its k-point often have less symmetry than the defect. Where they split like nuclei by more than that, the group found is too low. A shell is the nuclei of one element that lie about as far from the defect's middle and whose principal values match within about 5% of the largest, by symmetry or by chance. Its values are their mean, and its place, neighbours and axis are those of one of them. Only the defect's own atoms, those with the most spin and the most strongly coupled are given, and none that lies nearly as close to the defect's image in the next cell. The values are for one frozen structure, whose spin can be gathered on fewer atoms than ESR finds. A real centre that hops or tunnels between like distortions shows their average, and one on another of the host's sites may differ.", "approximate_point_group": "C3v", "shells": [{"nucleus": "¹³C", "count": 1, "role": "the defect's own and the one with the most spin in HSE06", "place_Å": "0.00 0.00 0.00", "neighbours": "4 Zn at 2.14 to 2.17 Å", "spin_on_each_atom": {"HSE06": 2.01, "DD-PBE0": 1.995, "r²SCAN": 1.876, "PBEsol": 1.711, "PBEsol on the mesh": 1.712}, "spin_in_its_sphere_in_HSE06": {"s": 0.046, "p": 1.051}, "isotropic_a_MHz": {"HSE06": 20.6, "DD-PBE0": 20.8, "r²SCAN": 79.1, "PBEsol": 37.8, "PBEsol on the mesh": 36.0}, "core's_part_of_a_in_HSE06_MHz": -75.4, "axial_b_MHz": {"HSE06": 0.24, "DD-PBE0": 0.26, "r²SCAN": 0.45, "PBEsol": 0.53, "PBEsol on the mesh": 0.5}, "principal_values_in_HSE06_MHz": [21.1, 20.4, 20.4], "axis_of_b_in_HSE06": "0.00 0.00 1.00"}, {"nucleus": "¹⁷O", "count": 3, "place_Å": "0.00 1.87 2.62", "from_the_nearest_atom_with_the_most_spin_Å": 3.22, "neighbours": "4 Zn at 1.94 to 1.99 Å", "spin_on_each_atom": {"HSE06": 0.043, "DD-PBE0": 0.044, "r²SCAN": 0.048, "PBEsol": 0.052, "PBEsol on the mesh": 0.051}, "spin_in_its_sphere_in_HSE06": {"s": 0.002, "p": 0.039}, "isotropic_a_MHz": {"HSE06": -4.14, "DD-PBE0": -4.07, "r²SCAN": -4.8, "PBEsol": -3.79, "PBEsol on the mesh": -3.98}, "core's_part_of_a_in_HSE06_MHz": 2.13, "axial_b_MHz": {"HSE06": -2.75, "DD-PBE0": -2.78, "r²SCAN": -3.04, "PBEsol": -3.09, "PBEsol on the mesh": -2.98}, "principal_values_in_HSE06_MHz": [-9.65, -1.45, -1.33], "axis_of_b_in_HSE06": "0.00 0.56 0.83", "quadrupole_coupling_eQVzz/h_MHz": {"HSE06": -0.54, "DD-PBE0": -0.54, "r²SCAN": -0.51, "PBEsol": -0.48, "PBEsol on the mesh": -0.45}, "η_in_HSE06": 0.86}, {"nucleus": "¹⁷O", "count": 9, "place_Å": "0.00 1.88 -2.61", "from_the_nearest_atom_with_the_most_spin_Å": 3.22, "neighbours": "4 Zn at 1.93 to 2.00 Å", "spin_on_each_atom": {"HSE06": 0.041, "DD-PBE0": 0.042, "r²SCAN": 0.046, "PBEsol": 0.051, "PBEsol on the mesh": 0.049}, "spin_in_its_sphere_in_HSE06": {"s": 0.002, "p": 0.037}, "isotropic_a_MHz": {"HSE06": -3.51, "DD-PBE0": -3.43, "r²SCAN": -4.08, "PBEsol": -2.92, "PBEsol on the mesh": -3.21}, "core's_part_of_a_in_HSE06_MHz": 2.03, "axial_b_MHz": {"HSE06": -2.63, "DD-PBE0": -2.66, "r²SCAN": -2.93, "PBEsol": -2.99, "PBEsol on the mesh": -2.88}, "principal_values_in_HSE06_MHz": [-8.76, -0.92, -0.84], "axis_of_b_in_HSE06": "0.00 -0.65 0.76", "quadrupole_coupling_eQVzz/h_MHz": {"HSE06": -0.65, "DD-PBE0": -0.65, "r²SCAN": -0.63, "PBEsol": -0.61, "PBEsol on the mesh": -0.61}, "η_in_HSE06": 0.5}, {"nucleus": "⁶⁷Zn", "count": 1, "place_Å": "0.00 0.00 -2.17", "from_the_nearest_atom_with_the_most_spin_Å": 2.17, "neighbours": "3 O at 1.93 Å and 1 C at 2.17 Å", "spin_on_each_atom": {"HSE06": 0.103, "DD-PBE0": 0.104, "r²SCAN": 0.107, "PBEsol": 0.119, "PBEsol on the mesh": 0.119}, "spin_in_its_sphere_in_HSE06": {"s": -0.001, "p": 0.034, "d": 0.049}, "isotropic_a_MHz": {"HSE06": -4.09, "DD-PBE0": -4.08, "r²SCAN": -5.78, "PBEsol": 0.37, "PBEsol on the mesh": 0.91}, "axial_b_MHz": {"HSE06": 4.13, "DD-PBE0": 4.17, "r²SCAN": 4.28, "PBEsol": 4.34, "PBEsol on the mesh": 4.34}, "principal_values_in_HSE06_MHz": [-8.22, -8.22, 4.17], "axis_of_b_in_HSE06": "0.00 0.00 1.00", "quadrupole_coupling_eQVzz/h_MHz": {"HSE06": 29.3, "DD-PBE0": 29.3, "r²SCAN": 28.2, "PBEsol": 27.1, "PBEsol on the mesh": 27.2}, "η_in_HSE06": 0.0}, {"nucleus": "⁶⁷Zn", "count": 3, "place_Å": "1.76 -1.02 0.68", "from_the_nearest_atom_with_the_most_spin_Å": 2.14, "neighbours": "3 O at 1.93 to 1.94 Å and 1 C at 2.14 Å", "spin_on_each_atom": {"HSE06": 0.11, "DD-PBE0": 0.111, "r²SCAN": 0.113, "PBEsol": 0.124, "PBEsol on the mesh": 0.124}, "spin_in_its_sphere_in_HSE06": {"s": 0.001, "p": 0.038, "d": 0.051}, "isotropic_a_MHz": {"HSE06": -0.48, "DD-PBE0": -0.47, "r²SCAN": -2.6, "PBEsol": 3.62, "PBEsol on the mesh": 3.96}, "axial_b_MHz": {"HSE06": 4.32, "DD-PBE0": 4.36, "r²SCAN": 4.43, "PBEsol": 4.44, "PBEsol on the mesh": 4.47}, "principal_values_in_HSE06_MHz": [8.16, -4.9, -4.71], "axis_of_b_in_HSE06": "0.82 -0.47 0.32", "quadrupole_coupling_eQVzz/h_MHz": {"HSE06": 26.6, "DD-PBE0": 26.6, "r²SCAN": 25.4, "PBEsol": 24.2, "PBEsol on the mesh": 24.4}, "η_in_HSE06": 0.08}, {"nucleus": "⁶⁷Zn", "count": 1, "place_Å": "0.00 0.00 3.24", "from_the_nearest_atom_with_the_most_spin_Å": 3.24, "neighbours": "4 O at 1.97 Å", "spin_on_each_atom": {"HSE06": -0.001, "DD-PBE0": -0.001, "r²SCAN": -0.001, "PBEsol": 0.002, "PBEsol on the mesh": 0.002}, "spin_in_its_sphere_in_HSE06": {"s": -0.002, "p": -0.002, "d": 0.001}, "isotropic_a_MHz": {"HSE06": -2.05, "DD-PBE0": -2.03, "r²SCAN": -2.06, "PBEsol": -1.76, "PBEsol on the mesh": -1.76}, "axial_b_MHz": {"HSE06": 0.11, "DD-PBE0": 0.11, "r²SCAN": 0.11, "PBEsol": 0.1, "PBEsol on the mesh": 0.11}, "principal_values_in_HSE06_MHz": [-2.15, -2.15, -1.83], "axis_of_b_in_HSE06": "0.00 0.00 1.00", "quadrupole_coupling_eQVzz/h_MHz": {"HSE06": -0.56, "DD-PBE0": -0.56, "r²SCAN": -0.49, "PBEsol": -0.5, "PBEsol on the mesh": -0.42}}, {"nucleus": "⁶⁷Zn", "count": 6, "place_Å": "-1.63 2.81 -1.99", "from_the_nearest_atom_with_the_most_spin_Å": 3.81, "neighbours": "4 O at 1.96 to 1.99 Å", "spin_on_each_atom": {"HSE06": -0.001, "DD-PBE0": -0.001, "r²SCAN": -0.001, "PBEsol": 0.0, "PBEsol on the mesh": 0.0}, "spin_in_its_sphere_in_HSE06": {"s": -0.001, "p": -0.001}, "isotropic_a_MHz": {"HSE06": -0.78, "DD-PBE0": -0.78, "r²SCAN": -0.94, "PBEsol": -0.93, "PBEsol on the mesh": -0.87}, "axial_b_MHz": {"HSE06": 0.06, "DD-PBE0": 0.06, "r²SCAN": 0.06, "PBEsol": 0.07, "PBEsol on the mesh": 0.06}, "principal_values_in_HSE06_MHz": [-0.85, -0.83, -0.65], "axis_of_b_in_HSE06": "-0.39 0.74 -0.55", "quadrupole_coupling_eQVzz/h_MHz": {"HSE06": 3.26, "DD-PBE0": 3.25, "r²SCAN": 3.13, "PBEsol": 3.05, "PBEsol on the mesh": 3.03}, "η_in_HSE06": 0.99}, {"nucleus": "⁶⁷Zn", "count": 3, "place_Å": "3.24 1.87 0.64", "from_the_nearest_atom_with_the_most_spin_Å": 3.8, "neighbours": "4 O at 1.96 to 1.98 Å", "spin_on_each_atom": {"HSE06": -0.001, "DD-PBE0": -0.001, "r²SCAN": -0.001, "PBEsol": 0.0, "PBEsol on the mesh": 0.0}, "spin_in_its_sphere_in_HSE06": {"s": -0.001, "p": -0.001}, "isotropic_a_MHz": {"HSE06": -0.73, "DD-PBE0": -0.73, "r²SCAN": -0.87, "PBEsol": -0.87, "PBEsol on the mesh": -0.82}, "axial_b_MHz": {"HSE06": 0.06, "DD-PBE0": 0.06, "r²SCAN": 0.06, "PBEsol": 0.07, "PBEsol on the mesh": 0.07}, "principal_values_in_HSE06_MHz": [-0.8, -0.79, -0.6], "axis_of_b_in_HSE06": "0.85 0.49 0.19", "quadrupole_coupling_eQVzz/h_MHz": {"HSE06": -2.2, "DD-PBE0": -2.19, "r²SCAN": -2.07, "PBEsol": -2.0, "PBEsol on the mesh": -1.96}, "η_in_HSE06": 0.05}], "agreement_between_methods": {"about": "Each is against HSE06. The overlap is 1 − Σ|s − s′|/Σ(|s| + |s′|) over all atoms, and is 1 where their spins are the same. The counts and the mean are over the shells above that have a principal value of 5 MHz or more in HSE06, and the mean is of the changes' sizes, in the principal value whose axis lies nearest to that of HSE06's largest. DD-PBE0 has nearly HSE06's share of exact exchange in this host, so their agreement is little test.", "DD-PBE0": {"overlap_of_the_atoms'_spins": 0.99, "shells_with_the_same_sign_of_a": "5 of 5", "same_strongest_shell": true, "mean_change_in_the_largest_principal_value_percent": 1}, "r²SCAN": {"overlap_of_the_atoms'_spins": 0.96, "shells_with_the_same_sign_of_a": "5 of 5", "same_strongest_shell": true, "mean_change_in_the_largest_principal_value_percent": 70}, "PBEsol": {"overlap_of_the_atoms'_spins": 0.9, "shells_with_the_same_sign_of_a": "3 of 5", "same_strongest_shell": true, "mean_change_in_the_largest_principal_value_percent": 39}}, "host_crystal": {"space_group": "P6_3mc", "primitive_cell_Å": ["3.2354 0.0000 0.0000", "-1.6177 2.8020 0.0000", "0.0000 0.0000 5.2115"], "supercell_matrix": [[2, 4, -1], [1, -3, -1], [-4, -3, -1]], "nearest_image_Å": 12.4}, "run_times": ["a rough start in PBEsol or PBEsol+U, an HSE06 relaxation, and the couplings in HSE06 and then in the three other methods, and in PBEsol on a mesh, in VASP (140 atoms): 4,490 s on 32 vCPUs (AMD EPYC)."]}